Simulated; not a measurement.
{"formula": "Mg(H2PO4)2·4H2O", "space_group": "P-1", "property": "refractive index and optical absorption", "method": {"name": "r²SCAN+rVV10 by independent particles, moved to HSE06's gap, without excitons, local fields, phonons or spin–orbit coupling", "program": "dft", "known_error": "In our tests on 54 crystals with direct gaps over 1.2 eV, it missed the refractive index measured below the gap by 3% on average, while Abbe numbers were about a quarter too high, and absorption near the edge was often only half the measured."}, "notes": ["Local fields would lower the index and the absorption most for light polarised perpendicular to its chains.", "The onsets share the error of HSE06's gap. In our tests on 19 crystals other than halides to which it gave over 6 eV, HSE06 missed the measured gap, mostly an edge of absorption, by 0.65 eV on average, and was usually too narrow.", "The remaining notes are on the crystal's structure and ground state.", "The gap in r²SCAN+rVV10 is typically 20 to 30% too narrow, by our tests."], "values": {"refractive_index_at_long_wavelengths": 1.51, "electronic_permittivity": 2.28, "refractive_index_at_589_nm": 1.52, "refractive_index_at_589_nm_by_polarisation": {"at 39° from c": 1.5, "at 31° from a": 1.51, "at 45° from b": 1.54}, "birefringence_at_long_wavelengths": 0.032, "birefringence_at_589_nm": 0.033, "abbe_number": 92, "onset_of_direct_absorption_at_1_per_μm_eV": 8.11, "onset_above_band_gap_eV": 0.52, "onset_of_direct_absorption_at_10_per_μm_eV": 9.27, "direct_absorption_at_589_nm_per_μm": 0, "efficiency_of_an_ideal_solar_cell_0.5_μm_thick_by_direct_absorption_percent": 0.0}, "structure": {"cell": {"a": 7.491, "b": 7.688, "c": 9.025, "alpha": 67.37, "beta": 85.49, "gamma": 73.72}, "sites": [["Mg", "2i", 0.1446, 0.2314, 0.2952], ["H", "2i", 0.0058, 0.3273, 0.7962], ["H", "2i", 0.1783, 0.7369, 0.8727], ["H", "2i", 0.172, 0.6287, 0.5089], ["H", "2i", 0.2128, 0.8705, 0.0955], ["H", "2i", 0.3227, -0.0072, 0.8537], ["H", "2i", 0.3017, 0.0424, 0.0686], ["H", "2i", 0.3228, 0.4434, 0.3853], ["H", "2i", 0.3369, 0.8287, 0.4341], ["H", "2i", 0.3612, 0.5018, 0.5997], ["H", "2i", 0.4059, 0.4265, 0.2265], ["H", "2i", 0.4734, 0.9604, 0.3763], ["H", "2i", 0.5126, 0.2561, 0.8683], ["P", "2i", 0.0893, 0.0988, 0.6884], ["P", "2i", 0.2397, 0.4345, 0.9152], ["O", "2i", 0.026, 0.7931, 0.2019], ["O", "2i", 0.0368, 0.9083, 0.7403], ["O", "2i", 0.0562, 0.2297, 0.5145], ["O", "2i", 0.0652, 0.5016, 0.8109], ["O", "2i", 0.2537, 0.2616, 0.0716], ["O", "2i", 0.2634, 0.6126, 0.9491], ["O", "2i", 0.3009, 0.0554, 0.7342], ["O", "2i", 0.3061, 0.5857, 0.4928], ["O", "2i", 0.3213, 0.9189, 0.0497], ["O", "2i", 0.3362, 0.3666, 0.317], ["O", "2i", 0.3434, 0.9644, 0.3965], ["O", "2i", 0.4107, 0.3799, 0.8115]], "relaxed_in": "r²SCAN+rVV10", "starting_structure": "a measured one from the Crystallography Open Database"}, "ground_state": {"method": "r²SCAN+rVV10", "program": "dft", "energy_above_hull_meV_per_atom": 0, "magnetic_order": "none"}, "notes_on_the_results": {"notes": ["Every transition is moved up by 1.32 eV, which makes the least direct gap 7.65 eV, as in HSE06. The band gap in HSE06 is 7.59 eV, and without phonons nothing is absorbed between the two.", "The transition across r²SCAN+rVV10's least direct gap, at Γ, is forbidden or nearly so: its Kane energy 2|p|²/m is under 0.01 eV. The first transition at that point whose mean Kane energy is 1 eV or more lies 1.37 eV higher.", "Direct absorption that is under 1 per μm, but can still matter in a thick piece, begins at the least direct gap of 7.65 eV.", "Some polarisation reaches 1 per μm at 7.98 eV, and at 8.43 eV all of them do, a spread of 0.45 eV. The first polarisation lies at 15° from c and the last at 40° from a, 75° apart.", "Up to 15 eV, the mean ε₂, smoothed, has a peak of 2.6 at 12.2 eV.", "The remaining notes are on the crystal's structure and ground state.", "Its volume ends 5% smaller than in the measured structure from which it began. The calculation leaves out thermal and zero-point expansion."]}, "run_times": {"this_property": ["HSE06 single point with band energies (54 atoms, 12 k-points, bands at 6 k-points): 30 s on 16 vCPUs (AMD EPYC).", "r²SCAN+rVV10 single point with independent-particle optics, 2 runs (54 atoms, 45 k-points): 28 s (1 k-point for the optics, 89 empty bands) and 8.5 min (127 empty bands) on 16 vCPUs (AMD EPYC).", "Together these used 2.5 vCPU-hours."]}}